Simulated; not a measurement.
{"formula": "Cs2NaRuF6", "space_group": "Fm-3m", "property": "magnetic ordering temperature, exchange couplings and magnons", "method": {"name": "r²SCAN fit to collinear orders' energies, with a classical Monte Carlo", "program": "The DFT code and UppASD 6.0.2", "known_error": "On insulators in our tests, it came within a quarter of the measured ordering temperature for 8 of 17, and was mostly too high."}, "notes": ["These values belong to the calculated collinear order, which may well not be the real one, and another order would have others.", "The couplings are from the energies of collinear orders, with the relaxed crystal held. 10 runs were made, in cells of up to 40 atoms. The k-meshes have 32 to 64 points. The order's distortion, which is averaged out of the structure, is left out of these runs too. It lowers the calculated order, so the model can understate that order's stability and its ordering temperature.", "The Curie–Weiss temperature is much rougher than an ordering temperature, and can have the wrong sign where couplings compete.", "With the same couplings, quantum spins S would have mean-field and Curie–Weiss temperatures (S + 1)/S times as large as these classical ones.", "The remaining notes are on the crystal's structure and ground state.", "r²SCAN can choose the wrong magnetic order, or give one to a crystal that really has none."], "caution": "Some of these results are doubtful; see the notes after them.", "structure": {"cell": {"a": 8.752}, "sites": [["Cs", "8c", 0.25, 0.25, 0.25], ["Na", "4a", 0, 0, 0], ["Ru", "4b", 0.5, 0.5, 0.5], ["F", "24e", 0.2693, 0, 0]], "relaxed_in": "r²SCAN", "starting_structure": "a calculated one from the Materials Project"}, "values": {"neel_temperature_K": null}, "ground_state": {"method": "r²SCAN", "program": "dft", "energy_above_hull_meV_per_atom": 0, "magnetic_order": "antiferromagnetic", "kind_of_order_is_decided_in_this_method": false}, "notes_on_the_results": {"notes": ["Those differ slightly, which adds to the error of any difference between the runs, and can by itself fail a check.", "The fit is too poor for any of the figures below to be given as a value. Such a misfit comes from couplings of more than two spins, from orbitals that are filled differently in different orders, or from longer couplings than could be fitted.", "They are fitted to E = −Σ J e·e over pairs of unit vectors, so a positive J favours parallel spins. There are 2 couplings, out to 8.8 Å, which take in those of longer bonds. Of the couplings, 1 is too small to tell from none, and taken as none. The fit misses the energies by 56 meV per spin, where those energies span 180 meV per spin. The spins are Ru 1.0 μB, by the orders' net moments.", "The chief couplings in meV, each with the first atom's number of such neighbours and how their spins lie: Ru–Ru +5.39 (12 at 6.19 Å, 67% opposed).", "All of one atom's couplings add up to: Ru −21.5 meV. In such a sum each counts as positive where it favours this order. In the model, parallel spins lie 43 meV per spin below this order, with the structure held.", "Cooled in UppASD, the model ends in another collinear order, 43 meV per spin below this order. In that state the Ru–Ru pairs at 6.19 Å that are opposed in this order have a mean cosine of +1.00. The gain is under twice what the fit misses its own energies by, so it doesn't show which state is really lower.", "In a classical Monte Carlo (UppASD) the cooled state orders at 198 K, against 250 K in mean field. That state isn't the collinear order that was calculated. The Curie–Weiss temperature is +250 K for these classical spins.", "The remaining notes are on the crystal's structure and ground state.", "The magnetic order is undecided, since the lowest states are too close to rank with confidence.", "The gap depends on the order: in r²SCAN and on the same k-points, another state, with a net moment of 1.0 μB per formula unit, has a gap that is 0.07 eV narrower.", "A distortion to a lower symmetry strains the crystal by up to 0.9% and shifts atoms by up to 0.03 Å, which is averaged out in the structure that is given.", "Without a U, the gap in r²SCAN of a compound with moments on an open d shell can be several times too narrow.", "The ground state leaves out spin–orbit coupling, which is strong on Ru, and can change or remove the moments, and with them the order and any gap."]}, "run_times": {"this_property": ["r²SCAN single point, 3 runs (20 atoms, 64 k-points, spin-polarised): 24 to 29 s each on 4 vCPUs (Intel Xeon), summing to 80 s.", "r²SCAN single point, 5 runs (40 atoms, spin-polarised): from 22 s (32 k-points) to 46 s (36 k-points) on 16 vCPUs (Intel Xeon), summing to 2.8 min.", "r²SCAN single point (40 atoms, 32 k-points, spin-polarised): 31 s on 16 vCPUs (Intel Xeon).", "r²SCAN single point (20 atoms, 64 k-points, spin-polarised): 43 s on 4 vCPUs (Intel Xeon).", "UppASD, classical Heisenberg Monte Carlo temperature scan with the model's ground state (2 spins and 12 couplings per cell, supercells of some thousands of spins): 23 s on 16 vCPUs (Intel Xeon).", "Together these used 67 vCPU-minutes."]}}